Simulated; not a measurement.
{"formula": "Mg2PdAg", "space_group": "Fm-3m", "property": "relaxed structure and formation energy", "method": {"name": "r²SCAN", "program": "dft", "known_error": "On alloys and other crystals with few anions or none in our tests, it missed measured formation enthalpies by 0.05 eV per atom and volumes by 1.5% on average. Its competing phases and elements may have used any of our builds. Put on one zero, their energies agreed within 0.13 meV per atom in nine of ten, but about one magnetic run in fifty ended in another state."}, "notes": ["A learned potential took the relaxation's first steps, and DFT finished it. No distortion of lower symmetry was looked for, except any that an order of spins or orbitals brings, so the crystal may be unstable against one.", "The hull is built from a list of measured and predicted phases of these elements, in the same method. Most of those were relaxed by a learned potential and then loosely by DFT, which in a few left the potential's cell as it was.", "In our tests the cohesive energies of 22 transition metals missed by 0.4 eV per atom on average, and a compound carries its elements' errors in proportion.", "The states at the Fermi level are averaged over about 0.1 eV.", "The formation energy is relative to hcp Mg, fcc Pd (ferromagnetic in r²SCAN, unlike the real metal; the moments lower that metal by about 10 meV per Pd atom) and fcc Ag.", "The relaxed crystal is itself among the listed phases, one from the Materials Project."], "structure": {"cell": {"a": 6.454}, "sites": [["Mg", "8c", 0.25, 0.25, 0.25], ["Pd", "4a", 0, 0, 0], ["Ag", "4b", 0.5, 0.5, 0.5]], "relaxed_in": "r²SCAN", "before_relaxation": {"source": "a calculated one from the Alexandria database", "space_group": "Fm-3m", "cell": {"a": 6.518}, "sites": [["Mg", "8c", 0.25, 0.25, 0.25], ["Pd", "4a", 0, 0, 0], ["Ag", "4b", 0.5, 0.5, 0.5]]}}, "values": {"formation_energy_eV_per_atom": -0.459, "energy_above_hull_meV_per_atom": 7, "cohesive_energy_eV_per_atom": 3.06, "band_gap_eV": 0.0, "states_at_fermi_level_per_eV_per_atom": 0.32, "unenhanced_sommerfeld_coefficient_mJ_per_K2_per_mol_of_atoms": 0.75, "density_g_per_cm3": 6.5, "volume_Å3_per_atom": 16.8, "magnetic_order": "none", "dimensions_of_bonding": 3, "is_polar": false, "nearest_neighbours_Å": {"Mg–Ag": 2.79, "Mg–Pd": 2.79}, "neighbours": {"Mg": "4 Pd at 2.79 Å, 4 Ag at 2.79 Å and 6 Mg at 3.23 Å", "Pd": "8 Mg at 2.79 Å and 6 Ag at 3.23 Å", "Ag": "8 Mg at 2.79 Å and 6 Pd at 3.23 Å"}, "lowest_mixture_of_other_formulas": [{"formula": "Mg3PdAg2", "space_group": "P4/mmm", "share_of_atoms": 0.643, "formation_energy_eV_per_atom": -0.381, "structure_is_from": "Alexandria"}, {"formula": "Mg5Pd4Ag", "space_group": "P4/mmm", "share_of_atoms": 0.357, "formation_energy_eV_per_atom": -0.617, "structure_is_from": "Alexandria"}], "energy_above_that_mixture_meV_per_atom": 7}, "notes_on_the_results": {"notes": ["Another structure of this formula, one from the Materials Project in space group P4/mmm, lies 6 meV per atom below the crystal. That structure has a formation energy of −0.465 eV per atom and 16.9 Å³ per atom, and is listed with 4 atoms in its primitive cell. On its own mesh of k-points, that structure's gap is zero in r²SCAN.", "No lower state came from starting with parallel spins."]}, "run_times": {"relaxation_and_ground_state": ["The learned potential PET-MAD, first guess at the structure, which DFT may not use (4 atoms): 10 s on 4 vCPUs (Intel Xeon).", "r²SCAN single point, 4 runs (4 atoms): from 7 s (8×8×8 k-mesh, light settings) to 10 s (5×5×5 k-mesh, spin-polarised) on 4 vCPUs (Intel Xeon), summing to 33 s.", "r²SCAN relaxation, 2 runs (4 atoms, 4 steps): 12 s (8×8×8 k-mesh) and 21 s (15×15×15 k-mesh) on 4 vCPUs (Intel Xeon).", "r²SCAN single point with band energies (4 atoms, 9×9×9 k-mesh, bands at 132 k-points): 10 s on 4 vCPUs (Intel Xeon).", "Together these used 5.7 vCPU-minutes."]}}